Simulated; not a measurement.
{"formula": "Rb2BiNpTe4", "space_group": "P2/m", "property": "electric field gradients and quadrupole couplings", "method": {"name": "r²SCAN+rVV10", "program": "dft", "known_error": "In our tests on 74 crystals, none a known magnet or with a U, 83 quadrupole couplings lay typically 10% from the measured ones, but small ones can be far off, and in four salts with nearly degenerate d orbitals Fe's Mössbauer splittings were mostly 1.6 to 3 times too large."}, "notes": ["The gradients are for atoms at rest. Vzz is the tensor's principal value of largest size. A coupling is the size of eQVzz/h, for the isotope's tabulated quadrupole moment Q (Stone, IAEA, INDC(NDS)-0833, 2021, and for Bi arXiv:2503.19488). A site's number counts its element's sites in the structure's order. The gradients are calculated with harder PAW data than usual, which can change the gradients at elements other than Bi by about a tenth.", "Spin–orbit coupling is left out, which can move the gradients at and beside Bi, Np and Te. In our tests it moved some heavy elements' by next to nothing, and Bi's in Bi₂Se₃ by over half.", "The gradients are those of the magnetic state, whose order, uneven filling of the orbitals or slight distortion can give a site a gradient or an asymmetry that the structure's symmetry forbids. Where it makes a site's atoms differ, the largest is given. An NQR line leaves out the hyperfine field of that order, which would split it.", "The remaining notes are on the crystal's structure and ground state.", "A partly filled 5f shell has several states in r²SCAN, and a calculation can end in one that is up to 0.1 eV per atom above the lowest, with another gap and another ranking of the magnetic orders.", "The ground state's moments on neptunium are the spins alone, without the orbital moments that spin–orbit coupling brings. The real moments on neptunium, and their order, may be quite different, or they may vanish.", "The ground state's two gaps alone don't show whether spin–orbit coupling has inverted the bands.", "With moments on an open 5f shell, the gap in r²SCAN+rVV10 was typically one to two thirds of HSE06's in our tests, both without spin–orbit coupling, which may narrow them.", "With spin–orbit coupling a gap in r²SCAN+rVV10 is usually too narrow, unless the bands are inverted, so it needn't be nearer the real one than the gap without.", "r²SCAN+rVV10 can choose the wrong magnetic order, or give one to a crystal that really has none."], "structure": {"cell": {"a": 7.955, "b": 4.586, "c": 8.864, "beta": 107.33}, "sites": [["Rb", "1a", 0, 0, 0], ["Rb", "1e", 0.5, 0.5, 0], ["Bi", "1f", 0, 0.5, 0.5], ["Np", "1g", 0.5, 0, 0.5], ["Te", "2m", 0.2346, 0, 0.7056], ["Te", "2n", 0.2639, 0.5, 0.2929]], "relaxed_in": "r²SCAN+rVV10", "starting_structure": "a calculated one from the Alexandria database"}, "values": {"sites": {"Rb1": {"Vzz_1e21_V_per_m2": -3.27, "asymmetry": 0.08, "isotope": "87Rb", "quadrupole_coupling_size_MHz": 10.6, "highest_NQR_line_MHz": 5.29}, "Rb2": {"Vzz_1e21_V_per_m2": -2.89, "asymmetry": 0.09, "isotope": "87Rb", "quadrupole_coupling_size_MHz": 9.34, "highest_NQR_line_MHz": 4.68}, "Bi": {"Vzz_1e21_V_per_m2": 8.97, "asymmetry": 0.59, "Vzz_axis": "along a", "isotope": "209Bi", "quadrupole_coupling_size_MHz": 91.5, "highest_NQR_line_MHz": 14.8}, "Np": {"Vzz_1e21_V_per_m2": null}, "Te1": {"Vzz_1e21_V_per_m2": -24.1, "asymmetry": 0.22}, "Te2": {"Vzz_1e21_V_per_m2": 23.8, "asymmetry": 0.03}}}, "ground_state": {"method": "r²SCAN+rVV10", "program": "dft", "energy_above_hull_meV_per_atom": 6, "magnetic_order": "antiferromagnetic"}, "notes_on_the_results": {"notes": ["In 10²¹ V/m², Vzz comes out as +2.16 (asymmetry 0.23) at Np. That isn't given as a value, since the f shell may be partly filled, and this calculation can't be relied on for which of its orbitals are filled.", "By Löwdin's projections, Bi's p orbital along the axis of Vzz holds 0.79 electrons, and the two across it 0.83 each on average. These counts move charge from anions to cations, so they compare only between sites with like neighbours, and to about 0.03 electron. In our tests an imbalance of under 0.2 electron followed the gradient poorly."]}, "run_times": {"this_property": ["r²SCAN+rVV10 single point with electric field gradients (16 atoms, 64 k-points, spin-polarised, 800 eV cutoff): 7.7 min on 16 vCPUs (Intel Xeon).", "r²SCAN+rVV10 single point (16 atoms, 64 k-points, spin-polarised): 1.7 min on 16 vCPUs (Intel Xeon).", "Together these used 2.5 vCPU-hours."]}}